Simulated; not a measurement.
{"formula": "Ca5(BO3)3F", "space_group": "Cm", "property": "the gap in a hybrid made for molecules, with unscreened exchange at long range", "method": {"name": "a long-range corrected hybrid, starting from the crystal as relaxed in r²SCAN", "program": "dft", "settings": {"hybrid": "CAM-B3LYP"}, "run_in": "CAM-B3LYP", "as_run": ["The DFT code calculated the crystal as relaxed in r²SCAN, with no atom moved, in CAM-B3LYP, which has 19% exact exchange at short range and 65% at long range, with parameters fitted to molecules."], "in_general": "CAM-B3LYP (Yanai et al., 2004) and LC-ωPBE (Vydrov and Scuseria, 2006) lack a crystal's screening. Spin–orbit coupling and zero-point motion are left out. Allowing for those, in our tests CAM-B3LYP's gaps were 1 to 3 eV too wide in semiconductors and main-group oxides, and LC-ωPBE's 4 to 5, reaching 5 and 7 with partly filled d shells. CAM-B3LYP was within about 1 eV in alkali halides and alkaline-earth fluorides. The DFT code gives the levels and the moments. Our own scripts find the band edges, taking levels between the k-mesh's points from a like hybrid of shorter range."}, "notes": ["The DFT code calculated the crystal as relaxed in r²SCAN, with no atom moved, in CAM-B3LYP, which has 19% exact exchange at short range and 65% at long range, with parameters fitted to molecules."], "structure": {"cell": {"a": 8.122, "b": 16.041, "c": 3.534, "beta": 100.77}, "sites": [["Ca", "2a", 0, 0, 0], ["Ca", "4b", 0.112, 0.3824, 0.2933], ["Ca", "4b", 0.235, 0.1783, 0.6357], ["B", "2a", 0.3542, 0, 0.6758], ["B", "4b", 0.4194, 0.304, 0.0495], ["O", "2a", 0.1822, 0, 0.5869], ["O", "4b", 0.0569, 0.1453, 0.06], ["O", "4b", 0.2639, 0.3272, 0.8476], ["O", "4b", 0.4321, 0.2282, 0.2368], ["O", "4b", 0.4413, 0.0742, 0.7212], ["F", "2a", 0.7952, 0, 0.3928]], "relaxed_in": "r²SCAN", "starting_structure": "a measured one from the Crystallography Open Database"}, "values": {"band_gap_by_CAM-B3LYP_in_eV": 9.21}, "notes_on_the_results": {"notes": ["Band gap (CAM-B3LYP): 9.21 eV, direct, at Γ. r²SCAN's own gap is 4.91 eV, and direct."]}, "run_times": {"this_calculation": ["CAM-B3LYP single point (18 atoms, 24 k-points): 86 s on 16 vCPUs (Intel Xeon).", "The DFT code, double-range-separated hybrid single point with band energies (18 atoms, 24 k-points, bands at 4 k-points): 59 s on 16 vCPUs (AMD EPYC).", "Together these used 39 vCPU-minutes."]}}